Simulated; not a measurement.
{"formula": "TbH3", "space_group": "P-3c1", "property": "band gap", "method": {"name": "HSE06, without phonons or spin–orbit coupling", "program": "our DFT code", "known_error": "In our tests on six semiconductors with 4f electrons in the core, HSE06's gap was narrower than the measured one, mostly an edge of absorption, by 0.35 eV on average and by up to 0.6."}, "notes": ["Real 4f levels can lie within the gap, and absorb light below it.", "The remaining notes are on the crystal's structure and ground state.", "Tb is calculated as trivalent, with its 4f electrons held in the core, so their moment and levels are left out. Its PAW file is pslibrary's, regenerated with an added f projector that was set by agreement with VASP."], "caution": "The crystal's structure or ground state is in some doubt; see the notes after the results.", "structure": {"cell": {"a": 6.362, "c": 6.635}, "sites": [["Tb", "6f", 0.3372, 0, 0.25], ["H", "2a", 0, 0, 0.25], ["H", "4d", "1/3", "2/3", 0.1869], ["H", "12g", 0.0309, 0.352, 0.9087]], "relaxed_in": "r²SCAN", "starting_structure": "a calculated one from the Materials Project"}, "values": {"band_gap_eV": 0.27, "gap_type": "direct", "valence_top_at": "Γ", "conduction_bottom_at": "Γ", "least_direct_gap_eV": 0.27}, "ground_state": {"method": "r²SCAN", "program": "our DFT code", "energy_above_hull_meV_per_atom": 0, "band_gap_eV": 0.0, "magnetic_order_without_4f_moments": "none"}, "notes_on_the_results": {"notes": ["The remaining notes are on the crystal's structure and ground state.", "The ground state's bands, in r²SCAN, touch or overlap only slightly, and that functional can close a real gap."]}, "run_times": {"this_property": ["Our DFT code, HSE06 single point with band energies, 3 runs (24 atoms, 100 k-points): from 67 s (bands at 1 k-point) to 2.5 min (bands at 4 k-points) on 16 vCPUs (AMD EPYC), summing to 6.0 min."]}}